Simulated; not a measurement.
{"formula": "C8H8O3", "space_group": "Cc", "property": "effective masses", "method": {"name": "r²SCAN+rVV10 without spin–orbit coupling or phonons, as the bare bands' conductivity masses, averaged over each edge's carriers at 300 K", "program": "The DFT code and BoltzTraP2 26.3.1"}, "notes": ["A carrier's mass is the harmonic mean over directions.", "The distance to the next band is the least at one k-point, among the states within 0.1 eV of the edge.", "Coordinates of k are in the reciprocal axes of the conventional cell.", "The remaining notes are on the crystal's structure and ground state.", "In a crystal of molecules, the gap in r²SCAN+rVV10 was typically 35 to 45% narrower than by G₀W₀ in our tests."], "values": {"electron_mass_mₑ": 4.6, "electron_masses_by_direction_mₑ": {"along b": 2.7, "at 18° from [10−1]": 7.0, "at 34° from [101]": 7.4}, "electron_density_of_states_mass_mₑ": 5.1, "effective_density_of_conduction_states_at_300_K_per_cm3": 2.9e+20, "conduction_bottom_at": "Γ", "distance_to_the_next_conduction_band_eV": 0.22, "hole_mass_mₑ": 8.4, "hole_masses_by_direction_mₑ": {"at 25° from [101]": 5.6, "along b": 7.3, "at 27° from [10−1]": 22}, "hole_density_of_states_mass_mₑ": 11, "effective_density_of_valence_states_at_300_K_per_cm3": 9.5e+20, "valence_top_at": "near k = (0.8, 0, −0.24)", "distance_to_the_next_valence_band_eV": 0.0}, "structure": {"cell": {"a": 16.994, "b": 7.012, "c": 5.984, "beta": 105.63}, "sites": [["C", "4a", 0, 0.1687, 0], ["C", "4a", 0.0142, 0.3292, 0.4357], ["C", "4a", 0.0752, 0.1768, 0.1609], ["C", "4a", 0.0833, 0.2556, 0.3809], ["C", "4a", 0.1635, 0.2503, 0.5499], ["C", "4a", 0.2403, 0.3152, 0.9329], ["C", "4a", 0.431, 0.2602, 0.5571], ["C", "4a", 0.4384, 0.1787, 0.7757], ["H", "4a", 0.0201, 0.3916, 0.6048], ["H", "4a", 0.1289, 0.1205, 0.1193], ["H", "4a", 0.2276, 0.3775, 0.0854], ["H", "4a", 0.2578, 0.1661, 0.965], ["H", "4a", 0.2886, 0.3944, 0.885], ["H", "4a", 0.3139, 0.2296, 0.4549], ["H", "4a", 0.3847, 0.1213, 0.8171], ["H", "4a", 0.4929, 0.3933, 0.3299], ["O", "4a", 0.1645, 0.329, 0.7535], ["O", "4a", 0.2244, 0.1762, 0.5134], ["O", "4a", 0.3593, 0.2723, 0.3944]], "relaxed_in": "r²SCAN+rVV10", "starting_structure": "a measured one from the Crystallography Open Database"}, "ground_state": {"method": "r²SCAN+rVV10", "program": "dft", "energy_above_hull_meV_per_atom": 190, "magnetic_order": "none"}, "notes_on_the_results": {"notes": ["The valence band comes within 0.02 eV of its top at Γ too.", "The remaining notes are on the crystal's structure and ground state.", "Its volume ends 9% smaller than in the measured structure from which it began. The calculation leaves out thermal and zero-point expansion."], "on_the_method": {"known_error": "We have no test on crystals of molecules or on bands as narrow as its electrons' and holes', whose masses depend strongly on the functional, and whose real carriers often hop as small polarons."}}, "run_times": {"this_property": ["r²SCAN+rVV10 single point with band energies, 6 runs (38 atoms, 32 k-points): from 7 s (bands at 1 k-point) to 58 s (bands at 320 k-points) on 16 vCPUs, summing to 3.2 min.", "BoltzTraP2, band interpolation and Boltzmann transport (38 atoms, 4 bands, 445 irreducible k-points): 4 s on 4 vCPUs (AMD EPYC).", "Together these used 52 vCPU-minutes."]}}